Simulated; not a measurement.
{"subject": "Diffusion of Pt along the Σ11 (113)[1-10] symmetric tilt boundary of Rh (fcc)", "series": ["Solutes and the host's own atoms diffusing along the Σ11 (113)[1-10] symmetric tilt boundary of Rh (fcc), in which the moving element changes", "Diffusion of Pt along grain boundaries of Rh (fcc), in which the boundary changes", "Diffusion of Pt along the Σ11 (113)[1-10] symmetric tilt boundary of metals, in which the host changes"], "method": "Plane-wave PAW r²SCAN, at a cutoff of 570 eV, with no spin–orbit coupling, zero-point energy, tunnelling or entropy. The periodic cell has 168 sites and one defect, 8.9 Å from its images. Its size is fixed, as are the atoms at its second boundary, 13.9 Å away. The perfect crystal's cell has 108 sites, and meshes that are about as dense. A learned potential proposed the defect's forms and the hops between them, some of several atoms at once, within about 4.5 Å of the boundary. An optimiser of ours then relaxed on r²SCAN's forces the forms that might be lowest, and the forms and saddles of the lowest routes, aiming at 0.03 eV/Å, on 5 k-points and with a Gaussian smearing of 0.25 eV. Those runs had no spin. It passed by those of the host's hops that the potential, corrected by the case's DFT results, put about 0.3 eV or more under their route's top. Hops in which atoms pass from site to site in a ring round the cell were left out. Each relaxed hop was traced from end to end, in steps that move no atom by more than about 1 Å, so a short one may have no points but its ends and its top. No frequencies were calculated. Each energy is a single point on 24 k-points, with a search for lower electronic states, extrapolated from a smearing of 0.15 eV. There the program solves a few k-points and interpolates to the rest, and the search's trials take a coarser mesh. The other methods are such single points on r²SCAN's deciding structures, on 24 k-points, scaled to their own volume of Rh: PBEsol (360 eV, lengths × 0.9943) and RPBE (360 eV, lengths × 1.0142). Lengths, charges and moments are r²SCAN's. A route is a chain of hops that carries Pt on without end, at least partly along the named direction, and its migration barrier is its highest point over that defect's lowest form. A guest and its vacancy or extra atom travel together, within about half the cell's width, so routes on which they part are left out. Each activation energy counts from the lowest state in its own cell, so where the boundary binds the mover it can have a higher one than the crystal and still carry more. An activation energy adds the cost of forming that defect from the lowest state of Pt in the same cell, with the host's atoms taken from or given to the perfect crystal.", "known_errors": "In random cases without a gap, a second search, twice as hard and on another potential, changed the easiest direction's value by 0.03 eV on average (2% of the mean value), and by over 0.1 eV in 4 of 32, and the other direction's by 0.02 eV on average (1% of the mean value), and by over 0.1 eV in 3 of 32. In tests, mostly of metals' grain boundaries, a new search in a cell of about twice the area changed the easiest direction's value by 0.15 eV on average (8% of the mean value), and by over 0.1 eV in 7 of 12, and the other direction's by 0.13 eV on average (6% of the mean value), and by over 0.1 eV in 3 of 11. One ordered boundary or interface at 0 K isn't a real one, which is more disordered and has many routes.", "lab_check": "This sort missed its lab check, of activation energies in metals. Differences between guests in one metal were off by 0.41 eV, or 148% of their measured size. Differences between metals' self-diffusion were off by 0.50 eV, or 54% of their measured size. Most guests' measurements are of the triple product, which includes segregation, and were compared with the route's top over the guest in the perfect crystal. The median of three of our higher-energy boundaries stood for a polycrystal. Each was taken in its easiest direction, though a real polycrystal needs the harder ones too.", "clean_boundary": {"method": "r²SCAN", "crystal": "fcc", "sigma": 11, "disorientation_deg": 50.48, "energy_J_m2": 0.515, "excess_volume_A": 0.12, "work_of_separation_J_m2": 4.86, "roomiest_hole_radius_A": 2.05, "roomiest_hole_radius_in_the_bulk_A": 1.9, "repeat_in_coincidence_cells": 1, "found_by": "A search of 3,020 trials on interatomic potentials, ranked by the learned PET-MAD, varied the grains' slide, the boundary's number of atoms and its repeat, at the crystal's composition. r²SCAN relaxed the lowest candidates, and this is the lowest of those that ended soundly, or the simplest that ties with it."}, "in_the_perfect_crystal": [{"defect": "Pt on a site", "searched": {"PET-MAD": {"starts": 5, "forms": 1}, "r²SCAN": {"forms": 1}}, "forms": [{"form": "A", "Pt": {"neighbours_A": {"Rh": [2.71, 2.71, 2.71, 2.71, 2.71, 2.71, 2.71, 2.71, 2.71, 2.71, 2.71, 2.71]}, "next_atom_beyond_those_A": 3.8, "Voronoi_volume_A3": 14.0, "from_the_nearest_Rh_site_A": 0.0, "Bader_charge_e": -0.32}, "over_the_lowest_form_eV": {"r²SCAN": 0.0}}], "lowest_form_over_the_lowest_state_of_Pt_here_eV": {"r²SCAN": 0.0, "PBEsol": 0.0, "RPBE": 0.0}}, {"defect": "Pt in place of Rh, with one Rh vacancy", "searched": {"PET-MAD": {"starts": 20, "forms": 4, "paths": 15}, "r²SCAN": {"forms": 5, "paths": 2, "further_tops_looked_at": 6}}, "forms": [{"form": "A", "Pt": {"neighbours_A": {"Rh": [2.66, 2.66, 2.66, 2.66, 2.69, 2.69, 2.73, 2.73, 2.73, 2.73, 2.77]}, "next_atom_beyond_those_A": 3.73, "Voronoi_volume_A3": 15.0, "from_the_nearest_Rh_site_A": 0.06, "Bader_charge_e": -0.31}, "emptiest_Rh_site_before_it_was_emptied": {"neighbours_A": {"Rh": [2.69, 2.69, 2.69, 2.69, 2.69, 2.69, 2.69, 2.69, 2.69, 2.69, 2.69, 2.69]}, "next_atom_beyond_those_A": 3.8, "Voronoi_volume_A3": 13.7}, "nearest_atom_to_that_site_now_A": 2.62, "Pt_to_that_A": 2.62, "over_the_lowest_form_eV": {"r²SCAN": 0.0}}, {"form": "B", "Pt": {"neighbours_A": {"Rh": [2.7, 2.7, 2.7, 2.7, 2.7, 2.71, 2.71, 2.71, 2.71, 2.71, 2.72, 2.72]}, "next_atom_beyond_those_A": 3.8, "Voronoi_volume_A3": 14.0, "from_the_nearest_Rh_site_A": 0.01, "Bader_charge_e": -0.32}, "emptiest_Rh_site_before_it_was_emptied": {"neighbours_A": {"Rh": [2.69, 2.69, 2.69, 2.69, 2.69, 2.69, 2.69, 2.69, 2.69, 2.69, 2.69, 2.69]}, "next_atom_beyond_those_A": 3.8, "Voronoi_volume_A3": 13.7}, "nearest_atom_to_that_site_now_A": 2.63, "Pt_to_that_A": 4.65, "over_the_lowest_form_eV": {"r²SCAN": 0.09}}, {"form": "C", "Pt": {"neighbours_A": {"Rh": [2.69, 2.69, 2.69, 2.7, 2.7, 2.7, 2.7, 2.7, 2.72, 2.72, 2.72, 2.72]}, "next_atom_beyond_those_A": 3.8, "Voronoi_volume_A3": 14.0, "from_the_nearest_Rh_site_A": 0.02, "Bader_charge_e": -0.33}, "emptiest_Rh_site_before_it_was_emptied": {"neighbours_A": {"Rh": [2.69, 2.69, 2.69, 2.69, 2.69, 2.69, 2.69, 2.69, 2.69, 2.69, 2.69, 2.69]}, "next_atom_beyond_those_A": 3.8, "Voronoi_volume_A3": 13.7}, "nearest_atom_to_that_site_now_A": 2.64, "Pt_to_that_A": 3.78, "over_the_lowest_form_eV": {"r²SCAN": 0.09}}], "lowest_form_over_the_lowest_state_of_Pt_here_eV": {"r²SCAN": 1.69, "PBEsol": 1.93, "RPBE": 1.59}, "main_hops": [{"hop": 1, "between_forms": ["A", "A"], "atoms_that_move_A": [["Pt", 2.56]], "Pt_at_the_top": {"neighbours_A": {"Rh": [2.49, 2.49, 2.49, 2.49, 2.9, 2.9, 2.9, 2.9]}, "next_atom_beyond_those_A": 3.54, "Voronoi_volume_A3": 17.4, "Bader_charge_e": -0.22}, "top_over_its_two_ends_eV": {"r²SCAN": [1.82, 1.82]}, "top_over_the_lowest_form_eV": {"r²SCAN": 1.82}}, {"hop": 2, "between_forms": ["A", "C"], "atoms_that_move_A": [["Rh", 2.61]], "Rh_at_the_top": {"neighbours_A": {"Rh": [2.46, 2.46, 2.47, 2.47, 2.87, 2.88, 2.94], "Pt": [2.91]}, "next_atom_beyond_those_A": 3.51, "Voronoi_volume_A3": 17.2, "Bader_charge_e": 0.1}, "top_over_its_two_ends_eV": {"r²SCAN": [1.91, 1.82]}, "top_over_the_lowest_form_eV": {"r²SCAN": 1.91}}], "lowest_route_in_any_direction": {"hops_in_a_repeat": 7, "repeat_A": 2.69, "highest_hop": 2, "migration_barrier_eV": {"r²SCAN": 1.91, "PBEsol": 2.05, "RPBE": 1.77}}}, {"defect": "Pt as an interstitial, or on a site beside an interstitial Rh atom", "not_calculated": "The learned potential put this defect's forms, and any routes that it found, over 1 eV above another's."}], "at_the_boundary": [{"defect": "Pt on a site", "searched": {"PET-MAD": {"starts": 20, "forms": 4}, "r²SCAN": {"forms": 4}}, "forms": [{"form": "A", "Pt": {"height_A": 0.0, "neighbours_A": {"Rh": [2.71, 2.71, 2.73, 2.73, 2.74, 2.74, 2.74, 2.74, 2.77, 2.77, 2.77, 2.77]}, "next_atom_beyond_those_A": 3.83, "Voronoi_volume_A3": 14.8, "from_the_nearest_Rh_site_A": 0.01, "Bader_charge_e": -0.33}, "over_the_lowest_form_eV": {"r²SCAN": 0.0}}, {"form": "B", "Pt": {"height_A": 1.25, "neighbours_A": {"Rh": [2.55, 2.67, 2.67, 2.68, 2.68, 2.68, 2.7, 2.7, 2.75, 2.75, 2.75]}, "next_atom_beyond_those_A": 3.69, "Voronoi_volume_A3": 14.4, "from_the_nearest_Rh_site_A": 0.01, "Bader_charge_e": -0.31}, "over_the_lowest_form_eV": {"r²SCAN": 0.08}}, {"form": "C", "Pt": {"height_A": 2.32, "neighbours_A": {"Rh": [2.67, 2.67, 2.68, 2.71, 2.71, 2.71, 2.71, 2.72, 2.73, 2.73, 2.74, 2.74]}, "next_atom_beyond_those_A": 3.78, "Voronoi_volume_A3": 14.1, "from_the_nearest_Rh_site_A": 0.01, "Bader_charge_e": -0.32}, "over_the_lowest_form_eV": {"r²SCAN": 0.1}}], "lowest_form_over_the_lowest_state_of_Pt_here_eV": {"r²SCAN": 0.0, "PBEsol": 0.0, "RPBE": 0.0}}, {"defect": "Pt in place of Rh, with one Rh vacancy", "searched": {"PET-MAD": {"starts": 103, "forms": 78, "paths": 204}, "r²SCAN": {"forms": 16, "paths": 12, "further_tops_looked_at": 18}}, "forms": [{"form": "A", "Pt": {"height_A": 0.03, "neighbours_A": {"Rh": [2.69, 2.69, 2.71, 2.71, 2.71, 2.72, 2.72, 2.75, 2.75, 2.75, 2.78]}, "next_atom_beyond_those_A": 3.8, "Voronoi_volume_A3": 15.4, "from_the_nearest_Rh_site_A": 0.04, "Bader_charge_e": -0.33}, "emptiest_Rh_site_before_it_was_emptied": {"height_A": 1.27, "neighbours_A": {"Rh": [2.53, 2.65, 2.65, 2.65, 2.65, 2.66, 2.69, 2.69, 2.74, 2.74, 2.74]}, "next_atom_beyond_those_A": 3.69, "Voronoi_volume_A3": 14.1}, "nearest_atom_to_that_site_now_A": 2.41, "Pt_to_that_A": 2.7, "over_the_lowest_form_eV": {"r²SCAN": 0.0}}, {"form": "B", "Pt": {"height_A": 0.02, "neighbours_A": {"Rh": [2.67, 2.69, 2.69, 2.7, 2.7, 2.72, 2.73, 2.77, 2.78, 2.79, 2.79]}, "next_atom_beyond_those_A": 3.78, "Voronoi_volume_A3": 15.6, "from_the_nearest_Rh_site_A": 0.04, "Bader_charge_e": -0.33}, "emptiest_Rh_site_before_it_was_emptied": {"height_A": 1.27, "neighbours_A": {"Rh": [2.53, 2.65, 2.65, 2.65, 2.65, 2.66, 2.69, 2.69, 2.74, 2.74, 2.74]}, "next_atom_beyond_those_A": 3.69, "Voronoi_volume_A3": 14.1}, "nearest_atom_to_that_site_now_A": 2.42, "Pt_to_that_A": 2.7, "over_the_lowest_form_eV": {"r²SCAN": 0.01}}, {"form": "C", "Pt": {"height_A": 1.07, "neighbours_A": {"Rh": [2.66, 2.68, 2.69, 2.7, 2.7, 2.7, 2.71, 2.74, 2.8, 2.8]}, "next_atom_beyond_those_A": 3.54, "Voronoi_volume_A3": 16.7, "from_the_nearest_Rh_site_A": 0.19, "Bader_charge_e": -0.28}, "emptiest_Rh_site_before_it_was_emptied": {"height_A": 1.27, "neighbours_A": {"Rh": [2.53, 2.65, 2.65, 2.65, 2.65, 2.66, 2.69, 2.69, 2.74, 2.74, 2.74]}, "next_atom_beyond_those_A": 3.69, "Voronoi_volume_A3": 14.1}, "nearest_atom_to_that_site_now_A": 2.34, "Pt_to_that_A": 2.34, "over_the_lowest_form_eV": {"r²SCAN": 0.02}}, {"form": "D", "Pt": {"height_A": 1.26, "neighbours_A": {"Rh": [2.54, 2.63, 2.63, 2.66, 2.69, 2.69, 2.71, 2.74, 2.76, 2.78]}, "next_atom_beyond_those_A": 3.55, "Voronoi_volume_A3": 15.6, "from_the_nearest_Rh_site_A": 0.06, "Bader_charge_e": -0.3}, "emptiest_Rh_site_before_it_was_emptied": {"height_A": 1.27, "neighbours_A": {"Rh": [2.53, 2.65, 2.65, 2.65, 2.65, 2.66, 2.69, 2.69, 2.74, 2.74, 2.74]}, "next_atom_beyond_those_A": 3.69, "Voronoi_volume_A3": 14.1}, "nearest_atom_to_that_site_now_A": 2.4, "Pt_to_that_A": 2.63, "over_the_lowest_form_eV": {"r²SCAN": 0.1}}, {"form": "E", "Pt": {"height_A": 1.25, "neighbours_A": {"Rh": [2.55, 2.67, 2.67, 2.67, 2.69, 2.7, 2.7, 2.71, 2.75, 2.75, 2.76]}, "next_atom_beyond_those_A": 3.68, "Voronoi_volume_A3": 14.4, "from_the_nearest_Rh_site_A": 0.02, "Bader_charge_e": -0.31}, "emptiest_Rh_site_before_it_was_emptied": {"height_A": 1.27, "neighbours_A": {"Rh": [2.53, 2.65, 2.65, 2.65, 2.65, 2.66, 2.69, 2.69, 2.74, 2.74, 2.74]}, "next_atom_beyond_those_A": 3.69, "Voronoi_volume_A3": 14.1}, "nearest_atom_to_that_site_now_A": 2.4, "Pt_to_that_A": 4.65, "over_the_lowest_form_eV": {"r²SCAN": 0.14}}, {"form": "F", "Pt": {"height_A": 1.24, "neighbours_A": {"Rh": [2.54, 2.67, 2.67, 2.68, 2.68, 2.69, 2.7, 2.71, 2.73, 2.74, 2.75]}, "next_atom_beyond_those_A": 3.68, "Voronoi_volume_A3": 14.3, "from_the_nearest_Rh_site_A": 0.03, "Bader_charge_e": -0.32}, "emptiest_Rh_site_before_it_was_emptied": {"height_A": 1.27, "neighbours_A": {"Rh": [2.53, 2.65, 2.65, 2.65, 2.65, 2.66, 2.69, 2.69, 2.74, 2.74, 2.74]}, "next_atom_beyond_those_A": 3.69, "Voronoi_volume_A3": 14.1}, "nearest_atom_to_that_site_now_A": 2.39, "Pt_to_that_A": 3.67, "over_the_lowest_form_eV": {"r²SCAN": 0.15}}, {"form": "G", "Pt": {"height_A": 1.23, "neighbours_A": {"Rh": [2.52, 2.65, 2.66, 2.66, 2.68, 2.69, 2.72, 2.72, 2.72, 2.76]}, "next_atom_beyond_those_A": 3.63, "Voronoi_volume_A3": 15.4, "from_the_nearest_Rh_site_A": 0.05, "Bader_charge_e": -0.3}, "emptiest_Rh_site_before_it_was_emptied": {"height_A": 0.0, "neighbours_A": {"Rh": [2.69, 2.69, 2.72, 2.72, 2.72, 2.72, 2.74, 2.74, 2.74, 2.74, 2.74, 2.74]}, "next_atom_beyond_those_A": 3.84, "Voronoi_volume_A3": 14.5}, "nearest_atom_to_that_site_now_A": 2.67, "Pt_to_that_A": 2.7, "over_the_lowest_form_eV": {"r²SCAN": 0.33}}, {"form": "H", "Pt": {"height_A": 1.27, "neighbours_A": {"Rh": [2.55, 2.66, 2.67, 2.67, 2.67, 2.68, 2.69, 2.72, 2.74, 2.75, 2.78]}, "next_atom_beyond_those_A": 3.67, "Voronoi_volume_A3": 14.4, "from_the_nearest_Rh_site_A": 0.01, "Bader_charge_e": -0.32}, "emptiest_Rh_site_before_it_was_emptied": {"height_A": 2.33, "neighbours_A": {"Rh": [2.65, 2.65, 2.66, 2.69, 2.69, 2.7, 2.7, 2.7, 2.71, 2.71, 2.72, 2.72]}, "next_atom_beyond_those_A": 3.78, "Voronoi_volume_A3": 13.8}, "nearest_atom_to_that_site_now_A": 2.57, "Pt_to_that_A": 3.77, "over_the_lowest_form_eV": {"r²SCAN": 0.41}}], "lowest_form_over_the_lowest_state_of_Pt_here_eV": {"r²SCAN": 1.46, "PBEsol": 1.67, "RPBE": 1.36}, "main_hops": [{"hop": 1, "between_forms": ["D", "D"], "atoms_that_move_A": [["Pt", 2.57]], "Pt_at_the_top": {"height_A": 1.04, "neighbours_A": {"Rh": [2.5, 2.56, 2.56, 2.57, 2.7, 2.73, 2.91, 2.96]}, "next_atom_beyond_those_A": 3.17, "Voronoi_volume_A3": 17.1, "Bader_charge_e": -0.26}, "top_over_its_two_ends_eV": {"r²SCAN": [0.69, 0.69]}, "top_over_the_lowest_form_eV": {"r²SCAN": 0.79}}, {"hop": 2, "between_forms": ["F", "C"], "atoms_that_move_A": [["Rh", 2.61]], "Rh_at_the_top": {"height_A": 1.07, "neighbours_A": {"Rh": [2.45, 2.54, 2.55, 2.71, 2.71, 2.89, 2.98], "Pt": [2.54]}, "next_atom_beyond_those_A": 3.19, "Voronoi_volume_A3": 16.8, "Bader_charge_e": 0.08}, "top_over_its_two_ends_eV": {"r²SCAN": [0.78, 0.91]}, "top_over_the_lowest_form_eV": {"r²SCAN": 0.93}}, {"hop": 3, "between_forms": ["D", "H"], "atoms_that_move_A": [["Rh", 2.55]], "Rh_at_the_top": {"height_A": 1.73, "neighbours_A": {"Rh": [2.48, 2.49, 2.5, 2.5]}, "next_atom_beyond_those_A": 2.86, "Voronoi_volume_A3": 17.0, "Bader_charge_e": 0.07}, "top_over_its_two_ends_eV": {"r²SCAN": [1.68, 1.36]}, "top_over_the_lowest_form_eV": {"r²SCAN": 1.78}}, {"hop": 4, "between_forms": ["A", "one that isn't listed"], "atoms_that_move_A": [["Rh", 2.72]], "Rh_at_the_top": {"height_A": 0.75, "neighbours_A": {"Rh": [2.38, 2.42, 2.46, 2.77, 2.81, 2.82], "Pt": [2.62]}, "next_atom_beyond_those_A": 3.33, "Voronoi_volume_A3": 17.5, "Bader_charge_e": 0.09}, "top_over_the_lowest_form_eV": {"r²SCAN": 1.78}}, {"hop": 5, "between_forms": ["A", "G"], "atoms_that_move_A": [["Pt", 2.66]], "Pt_at_the_top": {"height_A": 0.76, "neighbours_A": {"Rh": [2.44, 2.45, 2.48, 2.6, 2.78, 2.84, 2.87]}, "next_atom_beyond_those_A": 3.33, "Voronoi_volume_A3": 17.8, "Bader_charge_e": -0.24}, "top_over_its_two_ends_eV": {"r²SCAN": [1.8, 1.47]}, "top_over_the_lowest_form_eV": {"r²SCAN": 1.8}}, {"hop": 6, "between_forms": ["E", "H"], "atoms_that_move_A": [["Rh", 2.54]], "Rh_at_the_top": {"height_A": 1.59, "neighbours_A": {"Rh": [2.42, 2.43, 2.49, 2.57, 2.74, 2.85]}, "next_atom_beyond_those_A": 3.11, "Voronoi_volume_A3": 17.2, "Bader_charge_e": 0.07}, "top_over_its_two_ends_eV": {"r²SCAN": [1.69, 1.41]}, "top_over_the_lowest_form_eV": {"r²SCAN": 1.82}}], "lowest_route_along_[1-10]": {"hops_in_a_repeat": 5, "repeat_A": {"[1-10]": 2.69, "[33-2]": 0.0}, "highest_hop": 2, "migration_barrier_eV": {"r²SCAN": 0.93, "PBEsol": 0.97, "RPBE": 0.85}}, "lowest_route_along_[33-2]": {"hops_in_a_repeat": 10, "repeat_A": {"[1-10]": 1.34, "[33-2]": 4.46}, "highest_hop": 6, "migration_barrier_eV": {"r²SCAN": 1.82, "PBEsol": 1.96, "RPBE": 1.69}}}, {"defect": "Pt as an interstitial, or on a site beside an interstitial Rh atom", "not_calculated": "The learned potential put this defect's forms, and any routes that it found, over 1 eV above another's."}], "result": {"in the perfect crystal": {"carried_in_r²SCAN_by": "Pt in place of Rh, with one Rh vacancy", "activation_energy_eV": {"r²SCAN": 3.6, "PBEsol": 3.98, "RPBE": 3.35}}, "along [1-10]": {"carried_in_r²SCAN_by": "Pt in place of Rh, with one Rh vacancy", "activation_energy_eV": {"r²SCAN": 2.39, "PBEsol": 2.64, "RPBE": 2.21}}, "along [33-2]": {"carried_in_r²SCAN_by": "Pt in place of Rh, with one Rh vacancy", "activation_energy_eV": {"r²SCAN": 3.29, "PBEsol": 3.63, "RPBE": 3.05}}, "segregation_energy_eV_negative_if_bound": {"r²SCAN": -0.11, "PBEsol": -0.11, "RPBE": -0.09}, "easiest_top_over_the_lowest_state_in_the_perfect_crystal_eV": {"r²SCAN": 2.29, "PBEsol": 2.53, "RPBE": 2.11}, "easiest_direction_less_the_perfect_crystal_eV": {"r²SCAN": -1.21, "PBEsol": -1.34, "RPBE": -1.15}, "agreement": "The methods agree on the sign. In r²SCAN, PBEsol and RPBE the activation energy is lower along the boundary. They span 0.19 eV, or 14% of the largest.", "with_the_segregation_energy_counted": {"about": "That difference plus the segregation energy is the change in the activation energy of the flux of Pt, while it's dilute and in equilibrium with the perfect crystal. A strongly bound one soon fills its sites, and then gains less.", "easiest_direction_less_the_perfect_crystal_eV": {"r²SCAN": -1.32, "PBEsol": -1.45, "RPBE": -1.24}, "agreement": "The methods agree on the sign. In r²SCAN, PBEsol and RPBE that flux has a lower activation energy along the boundary. They span 0.21 eV, or 14% of the largest."}, "log10_rates": {"about": "The common logarithm of (kT/h) exp(−E/kT), per second, with that activation energy as E. The prefactor is assumed, and entropies and correlation are left out, so it may be off by a few powers of ten.", "at_100_C": {"easiest direction": {"r²SCAN": -19.4, "PBEsol": -22.8, "RPBE": -17.0, "spread": 5.8}, "perfect crystal": {"r²SCAN": -35.7, "PBEsol": -40.9, "RPBE": -32.4, "spread": 8.5}}, "at_400_C": {"easiest direction": {"r²SCAN": -4.7, "PBEsol": -6.6, "RPBE": -3.4, "spread": 3.2}, "perfect crystal": {"r²SCAN": -13.8, "PBEsol": -16.7, "RPBE": -11.9, "spread": 4.8}}}}, "structures": {"of": "Pt in place of Rh, with one Rh vacancy, at the boundary, relaxed in r²SCAN", "cell_A": [[9.4061, 4.4566, 0.0], [0.0, 8.9132, 0.0], [0.0, 0.0, 27.7499]], "boundary_at_z_A": 13.87, "symbols": "Rh Rh Rh Rh Rh Rh Rh Rh Rh Rh Rh Rh Rh Rh Rh Rh Rh Rh Rh Rh Rh Rh Rh Rh Rh Rh Rh Rh Rh Rh Rh Rh Rh Rh Rh Rh Rh Rh Rh Rh Rh Rh Rh Rh Rh Rh Rh Rh Rh Rh Rh Rh Rh Rh Rh Rh Rh Rh Rh Rh Rh Rh Rh Rh Rh Rh Rh Rh Rh Rh Rh Rh Rh Rh Rh Rh Rh Rh Rh Rh Rh Rh Rh Rh Rh Rh Rh Rh Rh Rh Rh Rh Rh Rh Rh Rh Rh Rh Rh Rh Rh Rh Rh Rh Rh Rh Rh Rh Rh Rh Rh Rh Rh Rh Rh Rh Rh Rh Rh Rh Rh Rh Rh Rh Rh Rh Rh Rh Rh Rh Rh Rh Rh Rh Rh Rh Rh Rh Rh Rh Rh Rh Rh Rh Rh Rh Rh Rh Rh Rh Rh Rh Rh Rh Rh Rh Rh Rh Rh Rh Rh Rh Rh Rh Rh Rh Pt", "lowest_form_A": [[1.34, 3.24, 0.0], [2.69, 1.21, 1.27], [2.69, 1.21, 26.48], [2.69, 7.7, 0.0], [4.03, 5.67, 1.27], [4.03, 5.67, 26.48], [4.03, 12.15, 0.0], [5.38, 10.12, 1.27], [5.38, 10.12, 26.48], [5.38, 7.7, 0.0], [6.72, 5.67, 1.27], [6.72, 5.67, 26.48], [6.72, 12.15, 0.0], [8.06, 10.12, 1.27], [8.06, 10.12, 26.48], [8.06, 7.7, 0.0], [9.41, 5.67, 1.27], [9.41, 5.67, 26.48], [9.41, 12.15, 0.0], [10.75, 10.12, 1.27], [10.75, 10.12, 26.48], [2.69, 3.65, 2.33], [1.34, 1.63, 3.51], [1.34, 4.05, 4.65], [2.68, 2.03, 5.8], [1.34, 0.0, 6.94], [1.34, 2.44, 8.1], [2.68, 0.42, 9.23], [2.66, 2.84, 10.4], [1.33, 0.84, 11.55], [1.33, 3.28, 15.02], [1.33, 0.82, 16.18], [2.67, 2.84, 17.35], [2.68, 0.41, 18.51], [1.34, 2.44, 19.65], [1.34, 0.0, 20.8], [2.68, 2.03, 21.95], [1.34, 4.05, 23.1], [1.34, 1.63, 24.24], [2.69, 3.65, 25.42], [4.03, 8.11, 2.33], [2.69, 6.08, 3.51], [2.69, 8.51, 4.65], [4.03, 6.48, 5.8], [2.69, 4.46, 6.95], [2.69, 6.89, 8.09], [4.03, 4.86, 9.24], [4.03, 7.29, 10.37], [2.66, 5.25, 11.57], [2.69, 7.7, 12.61], [4.02, 5.67, 13.86], [2.68, 7.69, 15.14], [2.68, 5.27, 16.18], [4.03, 7.29, 17.38], [4.03, 4.86, 18.51], [2.68, 6.89, 19.66], [2.68, 4.46, 20.8], [4.03, 6.48, 21.95], [2.68, 8.51, 23.1], [2.69, 6.08, 24.24], [4.03, 8.11, 25.42], [5.37, 12.56, 2.33], [4.03, 10.54, 3.51], [4.03, 12.97, 4.65], [5.37, 10.94, 5.81], [4.03, 8.91, 6.94], [4.03, 11.35, 8.1], [5.37, 9.31, 9.24], [5.37, 11.75, 10.37], [4.02, 9.74, 11.54], [4.0, 12.18, 12.6], [5.38, 10.13, 13.87], [4.03, 12.17, 15.13], [4.03, 9.72, 16.2], [5.37, 11.75, 17.37], [5.37, 9.32, 18.51], [4.02, 11.35, 19.64], [4.03, 8.92, 20.8], [5.37, 10.94, 21.95], [4.03, 12.97, 23.1], [4.03, 10.54, 24.24], [5.37, 12.56, 25.42], [6.72, 8.11, 2.33], [5.38, 6.09, 3.51], [5.38, 8.51, 4.65], [6.72, 6.49, 5.81], [5.38, 4.46, 6.95], [5.38, 6.89, 8.09], [6.73, 4.86, 9.24], [6.73, 7.29, 10.37], [5.37, 5.27, 11.55], [5.38, 7.71, 12.6], [6.72, 5.68, 13.87], [5.37, 7.7, 15.14], [5.37, 5.27, 16.19], [6.72, 7.29, 17.37], [6.72, 4.86, 18.51], [5.38, 6.89, 19.66], [5.37, 4.46, 20.8], [6.72, 6.48, 21.95], [5.37, 8.51, 23.1], [5.37, 6.08, 24.24], [6.72, 8.1, 25.42], [8.06, 12.56, 2.33], [6.72, 10.54, 3.51], [6.72, 12.97, 4.65], [8.06, 10.94, 5.8], [6.72, 8.91, 6.95], [6.72, 11.34, 8.09], [8.07, 9.32, 9.24], [8.07, 11.74, 10.37], [6.72, 9.73, 11.55], [6.71, 12.17, 12.6], [8.06, 10.12, 13.86], [6.72, 12.16, 15.14], [6.72, 9.73, 16.19], [8.06, 11.74, 17.38], [8.06, 9.32, 18.51], [6.71, 11.35, 19.66], [6.72, 8.91, 20.8], [8.06, 10.94, 21.95], [6.72, 12.97, 23.1], [6.72, 10.54, 24.24], [8.06, 12.56, 25.42], [9.4, 8.11, 2.33], [8.06, 6.09, 3.51], [8.06, 8.51, 4.65], [9.41, 6.48, 5.8], [8.07, 4.46, 6.94], [8.07, 6.89, 8.1], [9.41, 4.87, 9.24], [9.43, 7.3, 10.4], [8.08, 5.29, 11.55], [8.1, 7.71, 12.6], [9.39, 5.69, 13.86], [8.06, 7.7, 15.12], [8.06, 5.27, 16.19], [9.41, 7.3, 17.35], [9.41, 4.86, 18.5], [8.07, 6.89, 19.64], [8.06, 4.46, 20.8], [9.4, 6.48, 21.95], [8.06, 8.51, 23.1], [8.06, 6.08, 24.24], [9.4, 8.1, 25.42], [10.75, 12.56, 2.33], [9.4, 10.54, 3.51], [9.4, 12.96, 4.65], [10.75, 10.94, 5.8], [9.41, 8.92, 6.95], [9.41, 11.35, 8.09], [10.75, 9.33, 9.26], [10.75, 11.75, 10.38], [9.43, 9.7, 11.57], [9.4, 12.17, 12.61], [10.74, 10.14, 13.87], [9.39, 12.16, 15.14], [9.41, 9.72, 16.18], [10.74, 11.74, 17.37], [10.75, 9.32, 18.51], [9.4, 11.35, 19.66], [9.4, 8.92, 20.8], [10.75, 10.94, 21.95], [9.4, 12.97, 23.1], [9.4, 10.54, 24.24], [10.75, 12.56, 25.42], [2.67, 1.24, 13.85]], "top_of_the_easiest_route_A": [[1.34, 3.24, 0.0], [2.69, 1.21, 1.27], [2.69, 1.21, 26.48], [2.69, 7.7, 0.0], [4.03, 5.67, 1.27], [4.03, 5.67, 26.48], [4.03, 12.15, 0.0], [5.38, 10.12, 1.27], [5.38, 10.12, 26.48], [5.38, 7.7, 0.0], [6.72, 5.67, 1.27], [6.72, 5.67, 26.48], [6.72, 12.15, 0.0], [8.06, 10.12, 1.27], [8.06, 10.12, 26.48], [8.06, 7.7, 0.0], [9.41, 5.67, 1.27], [9.41, 5.67, 26.48], [9.41, 12.15, 0.0], [10.75, 10.12, 1.27], [10.75, 10.12, 26.48], [2.68, 3.64, 2.33], [1.34, 1.62, 3.51], [1.34, 4.04, 4.65], [2.68, 2.01, 5.8], [1.33, -0.02, 6.94], [1.33, 2.4, 8.1], [2.67, 0.37, 9.23], [2.68, 2.8, 10.38], [1.32, 0.75, 11.53], [2.7, 1.09, 13.82], [2.39, 3.36, 14.94], [1.38, 0.93, 16.15], [2.72, 2.88, 17.42], [2.7, 0.46, 18.52], [1.35, 2.46, 19.66], [1.35, 0.03, 20.81], [2.7, 2.04, 21.96], [1.35, 4.07, 23.1], [1.35, 1.64, 24.24], [2.69, 3.65, 25.42], [4.03, 8.1, 2.33], [2.68, 6.08, 3.51], [2.68, 8.49, 4.65], [4.02, 6.46, 5.8], [2.68, 4.44, 6.95], [2.67, 6.86, 8.09], [4.02, 4.84, 9.24], [4.01, 7.25, 10.38], [2.68, 5.22, 11.56], [2.66, 7.63, 12.61], [4.02, 5.64, 13.92], [2.71, 7.74, 15.14], [2.72, 5.38, 16.3], [4.06, 7.36, 17.39], [4.06, 4.91, 18.52], [2.7, 6.92, 19.67], [2.7, 4.48, 20.81], [4.04, 6.5, 21.96], [2.69, 8.52, 23.1], [2.69, 6.1, 24.24], [4.03, 8.11, 25.42], [5.37, 12.56, 2.33], [4.03, 10.53, 3.51], [4.02, 12.95, 4.65], [5.36, 10.92, 5.8], [4.02, 8.89, 6.94], [4.01, 11.32, 8.11], [5.36, 9.29, 9.24], [5.34, 11.72, 10.4], [4.02, 9.68, 11.56], [4.01, 12.11, 12.78], [5.39, 10.12, 13.88], [4.03, 9.82, 16.17], [5.36, 11.79, 17.36], [5.39, 9.36, 18.51], [4.05, 11.38, 19.66], [4.04, 8.94, 20.81], [5.38, 10.96, 21.96], [4.04, 12.98, 23.1], [4.04, 10.55, 24.24], [5.38, 12.57, 25.42], [6.72, 8.1, 2.33], [5.37, 6.07, 3.51], [5.37, 8.49, 4.65], [6.71, 6.46, 5.8], [5.36, 4.44, 6.95], [5.36, 6.86, 8.09], [6.7, 4.83, 9.24], [6.69, 7.25, 10.37], [5.34, 5.22, 11.58], [5.36, 7.66, 12.62], [6.7, 5.65, 13.89], [5.39, 7.73, 15.14], [5.38, 5.28, 16.2], [6.73, 7.31, 17.38], [6.74, 4.88, 18.51], [5.39, 6.92, 19.66], [5.39, 4.48, 20.81], [6.73, 6.5, 21.95], [5.38, 8.52, 23.1], [5.38, 6.1, 24.24], [6.72, 8.11, 25.42], [8.06, 12.56, 2.33], [6.71, 10.53, 3.51], [6.71, 12.95, 4.65], [8.05, 10.92, 5.8], [6.71, 8.89, 6.94], [6.7, 11.32, 8.1], [8.04, 9.29, 9.24], [8.04, 11.71, 10.38], [6.69, 9.69, 11.56], [6.69, 12.13, 12.64], [8.06, 10.11, 13.89], [6.7, 12.18, 15.15], [6.71, 9.76, 16.2], [8.08, 11.76, 17.37], [8.07, 9.34, 18.51], [6.73, 11.38, 19.66], [6.72, 8.94, 20.81], [8.06, 10.96, 21.95], [6.73, 12.98, 23.1], [6.72, 10.55, 24.24], [8.06, 12.57, 25.42], [9.4, 8.1, 2.33], [8.06, 6.07, 3.51], [8.05, 8.49, 4.65], [9.4, 6.46, 5.8], [8.05, 4.43, 6.94], [8.04, 6.86, 8.08], [9.38, 4.83, 9.23], [9.37, 7.26, 10.36], [8.04, 5.24, 11.55], [8.02, 7.67, 12.62], [9.38, 5.65, 13.88], [8.09, 7.72, 15.14], [8.09, 5.3, 16.2], [9.44, 7.33, 17.36], [9.43, 4.9, 18.5], [8.08, 6.92, 19.66], [8.08, 4.48, 20.81], [9.42, 6.5, 21.95], [8.07, 8.53, 23.1], [8.07, 6.1, 24.24], [9.41, 8.11, 25.42], [10.74, 12.56, 2.33], [9.4, 10.53, 3.51], [9.4, 12.95, 4.65], [10.74, 10.92, 5.8], [9.39, 8.89, 6.95], [9.39, 11.32, 8.09], [10.74, 9.29, 9.24], [10.73, 11.71, 10.37], [9.38, 9.7, 11.55], [9.38, 12.12, 12.62], [10.75, 10.1, 13.92], [9.42, 12.19, 15.14], [9.44, 9.72, 16.2], [10.76, 11.8, 17.37], [10.75, 9.36, 18.52], [9.41, 11.38, 19.66], [9.41, 8.94, 20.81], [10.76, 10.96, 21.96], [9.41, 12.98, 23.1], [9.41, 10.55, 24.24], [10.75, 12.57, 25.42], [1.28, 3.19, 12.66]]}, "run_times": ["search for forms and paths on the learned potential PET-MAD, 17 runs (107 to 168 atoms): 2 to 2,463 s each on 8 vCPUs (AMD EPYC, Intel Xeon).", "search for forms and paths on the learned potential PET-MAD, 2 runs (167 to 169 atoms): 937 to 8,477 s each on 16 vCPUs (AMD EPYC).", "force constants on the learned potential PET-MAD, from which DFT's optimiser starts, 15 runs (167 to 168 atoms): 52 to 248 s each on 8 vCPUs (AMD EPYC, Intel Xeon).", "r²SCAN relaxations of forms, paths and saddles in the DFT code, 18 runs (167 to 168 atoms): 11 to 112 s each on one H100.", "r²SCAN single point, with a search for lower electronic states, in the DFT code, 24 runs (107 to 168 atoms): 42 to 111 s each on one H100.", "PBEsol stresses of the perfect crystal, for its lattice, in the DFT code (1 atoms): 6 s on 16 vCPUs (AMD EPYC).", "PBEsol single point, with a search for lower electronic states, in the DFT code, 7 runs (167 to 168 atoms): 30 to 38 s each on one H100.", "RPBE stresses of the perfect crystal, for its lattice, in the DFT code (1 atoms): 5 s on 16 vCPUs (AMD EPYC).", "RPBE single point, with a search for lower electronic states, in the DFT code, 6 runs (167 to 168 atoms): 32 to 38 s each on one H100.", "RPBE single point, with a search for lower electronic states, in the DFT code (168 atoms): 39 s on one H200.", "r²SCAN relaxations of forms, paths and saddles in the DFT code, 9 runs (107 to 108 atoms): 413 to 934 s each on 8 vCPUs (AMD EPYC 9755).", "PBEsol single point, with a search for lower electronic states, in the DFT code, 4 runs (107 to 108 atoms): 139 to 524 s each on 8 vCPUs (AMD EPYC, AMD EPYC 9755, Intel Xeon).", "RPBE single point, with a search for lower electronic states, in the DFT code, 4 runs (107 to 108 atoms): 259 to 437 s each on 8 vCPUs (AMD EPYC, AMD EPYC 9755).", "r²SCAN single point, with a search for lower electronic states, in the DFT code (108 atoms): 765 s on 16 vCPUs (Intel Xeon)."]}